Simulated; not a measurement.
{"formula": "Ba5Hf2N6", "space_group": "P-1", "property": "electric field gradients and quadrupole couplings", "method": {"name": "r²SCAN", "program": "dft", "known_error": "In our tests on 74 crystals, 83 quadrupole couplings of various elements lay typically 10% from the measured ones, and within 25% four times in five, though small ones can be far off."}, "notes": ["The gradients are for atoms at rest. Vzz is the tensor's principal value of largest size. A coupling is the size of eQVzz/h, for the isotope's tabulated quadrupole moment Q (Stone, IAEA, INDC(NDS)-0833, 2021). A site's number counts its element's sites in the structure's order.", "Spin–orbit coupling is left out, which can move the gradients at and beside Hf. In our tests it moved some heavy elements' by next to nothing, and Bi's in Bi₂Se₃ by over half.", "The remaining notes are on the crystal's structure and ground state.", "The gap in r²SCAN is typically 20 to 30% too narrow, by our tests."], "caution": "Some of these results are doubtful; see the notes after them.", "values": {"sites": {"Ba1": {"Vzz_1e21_V_per_m2": 19.6, "asymmetry": 0.83, "isotope": "137Ba", "quadrupole_coupling_size_MHz": 112, "highest_NQR_line_MHz": 61.9}, "Ba2": {"Vzz_1e21_V_per_m2": 12.3, "asymmetry": 0.67, "isotope": "137Ba", "quadrupole_coupling_size_MHz": 70.4, "highest_NQR_line_MHz": 37.8}, "Ba3": {"Vzz_1e21_V_per_m2": 11.0, "asymmetry": 0.17, "isotope": "137Ba", "quadrupole_coupling_size_MHz": 63.0, "highest_NQR_line_MHz": 31.6}, "Ba4": {"Vzz_1e21_V_per_m2": 20.4, "asymmetry": 1.0, "isotope": "137Ba", "quadrupole_coupling_size_MHz": 117, "highest_NQR_line_MHz": 67.3}, "Ba5": {"Vzz_1e21_V_per_m2": 16.2, "asymmetry": 0.76, "isotope": "137Ba", "quadrupole_coupling_size_MHz": 92.4, "highest_NQR_line_MHz": 50.5}, "Hf1": {"Vzz_1e21_V_per_m2": 11.7, "asymmetry": 0.49, "isotope": "177Hf", "quadrupole_coupling_size_MHz": 950, "highest_NQR_line_MHz": 198}, "Hf2": {"Vzz_1e21_V_per_m2": -14.2, "asymmetry": 0.36, "isotope": "177Hf", "quadrupole_coupling_size_MHz": 1155, "highest_NQR_line_MHz": 244}, "N1": {"Vzz_1e21_V_per_m2": 2.74, "asymmetry": 0.91, "Vzz_axis": "at 79° to its shortest bond (to Hf)", "isotope": "14N", "quadrupole_coupling_size_MHz": 1.35, "highest_NQR_line_MHz": 1.32}, "N2": {"Vzz_1e21_V_per_m2": -2.71, "asymmetry": 0.25, "Vzz_axis": "towards a neighbouring Hf", "isotope": "14N", "quadrupole_coupling_size_MHz": 1.34, "highest_NQR_line_MHz": 1.09}, "N3": {"Vzz_1e21_V_per_m2": -3.76, "asymmetry": 0.63, "Vzz_axis": "towards a neighbouring Hf", "isotope": "14N", "quadrupole_coupling_size_MHz": 1.86, "highest_NQR_line_MHz": 1.69}, "N4": {"Vzz_1e21_V_per_m2": -3.35, "asymmetry": 0.46, "Vzz_axis": "towards a neighbouring Hf", "isotope": "14N", "quadrupole_coupling_size_MHz": 1.66, "highest_NQR_line_MHz": 1.43}, "N5": {"Vzz_1e21_V_per_m2": -3.22, "asymmetry": 0.54, "Vzz_axis": "at 26° to its shortest bond (to Hf)", "isotope": "14N", "quadrupole_coupling_size_MHz": 1.59, "highest_NQR_line_MHz": 1.41}, "N6": {"Vzz_1e21_V_per_m2": -3.15, "asymmetry": 0.35, "Vzz_axis": "towards a neighbouring Hf", "isotope": "14N", "quadrupole_coupling_size_MHz": 1.56, "highest_NQR_line_MHz": 1.3}}}, "structure": {"cell": {"a": 6.657, "b": 9.86, "c": 9.924, "alpha": 105.94, "beta": 102.22, "gamma": 108.61}, "sites": [["Ba", "2i", 0.0266, 0.2108, 0.038], ["Ba", "2i", 0.1291, 0.3502, 0.4406], ["Ba", "2i", 0.1838, 0.9345, 0.3965], ["Ba", "2i", 0.1885, 0.4897, 0.8642], ["Ba", "2i", 0.4359, 0.0926, 0.8726], ["Hf", "2i", 0.4268, 0.6485, 0.3087], ["Hf", "2i", 0.4627, 0.7399, 0.7037], ["N", "2i", 0.2306, 0.6653, 0.1352], ["N", "2i", 0.2388, 0.7556, 0.8115], ["N", "2i", 0.2549, 0.061, 0.1914], ["N", "2i", 0.2603, 0.1867, 0.6472], ["N", "2i", 0.2886, 0.6845, 0.4804], ["N", "2i", 0.4487, 0.4345, 0.2653]], "relaxed_in": "r²SCAN", "starting_structure": "a guess, made by putting other elements into another crystal's structure, and relaxing or resizing it with learned potentials"}, "ground_state": {"method": "r²SCAN", "program": "dft", "energy_above_hull_meV_per_atom": 0, "magnetic_order": "none"}, "notes_on_the_results": {"notes": ["By Löwdin's projections, N3's p orbital along the axis of Vzz holds 1.46 electrons, and the two across it 1.36 each on average; N4's p orbital along the axis of Vzz holds 1.45 electrons, and the two across it 1.37 each on average; N5's p orbital along the axis of Vzz holds 1.46 electrons, and the two across it 1.39 each on average. These counts move charge from anions to cations, so they compare only between sites with like neighbours, and to about 0.03 electron. In our tests an imbalance of under 0.2 electron followed the gradient poorly.", "Where the asymmetry is near 1, Vzz's sign and axis say little."]}, "run_times": {"this_property": ["r²SCAN single point with electric field gradients (26 atoms, 80 k-points): 25 s on 16 vCPUs (AMD EPYC).", "r²SCAN single point (26 atoms, 80 k-points): 37 s on 16 vCPUs (AMD EPYC).", "Together these used 17 vCPU-minutes."]}}